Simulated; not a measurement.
{"formula": "YbPtIn", "space_group": "P-62m", "property": "Bader charges", "method": {"name": "r²SCAN, with Bader's analysis of the density", "program": "our DFT code", "known_error": "In our tests on over 100 crystals, our DFT code's and VASP's mean charges of an element differed by 0.01 e in the median, and by about 0.3 e at most, in perchlorates, where our DFT code's match a calculation with all the electrons."}, "notes": ["Sites are numbered by element in the order of the structure's list, and are given only where an element's atoms differ by 0.05 e or more.", "A Bader charge is not an oxidation state: in a salt it's usually smaller, and in an alloy it also counts how the atoms share the space.", "Our own script averages the atoms' charges, and gives any maximum of the density on a bond between two like atoms of a non-metal or metalloid to those atoms.", "Electrons between the atoms, as in an electride, count as an atom's unless the density has a maximum there.", "The values leave out spin–orbit coupling.", "The remaining notes are on the crystal's structure and ground state.", "r²SCAN binds trivalent Yb too weakly, by about 0.6 eV for each Yb atom beyond its usual error, and divalent YbCl₂ by 0.4, in our tests against measurement. It also puts Yb's filled 4f levels too high, which narrows the gap of a compound of divalent Yb or closes it."], "caution": "The crystal's structure or ground state is in some doubt; see the notes after the results.", "structure": {"cell": {"a": 7.514, "c": 3.981}, "sites": [["Yb", "3f", 0.4061, 0, 0], ["Pt", "1a", 0, 0, 0], ["Pt", "2d", "1/3", "2/3", 0.5], ["In", "3g", 0.7412, 0, 0.5]], "relaxed_in": "r²SCAN", "starting_structure": "a calculated one from the Materials Project"}, "values": {"mean_charges_e": {"Yb": 1.44, "Pt": -1.65, "In": 0.21}, "charges_of_unlike_sites_e": {"Pt1": -1.58, "Pt2": -1.68}, "mean_basin_volumes_Å3": {"Yb": 16.0, "Pt": 27.8, "In": 21.1}}, "ground_state": {"method": "r²SCAN", "program": "our DFT code", "energy_above_hull_meV_per_atom": 0, "magnetic_order": "none"}, "notes_on_the_results": {"notes": ["The remaining notes are on the crystal's structure and ground state.", "Spin–orbit coupling takes the ground state's density of states at the Fermi level from 0.88 to 1.66 per eV per atom. So large a change may come from a sharp peak, and is then unreliable."]}, "run_times": {"this_property": ["Our DFT code, r²SCAN single point with Bader charges (9 atoms, 588 k-points): 55 s on 4 vCPUs (AMD EPYC)."]}}